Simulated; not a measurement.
{"formula": "La6NbO12", "space_group": "R-3", "property": "magnetic ground state among collinear orders", "method": {"name": "r²SCAN", "program": "dft", "known_error": "On oxides and halides that come out as metals without a U in our tests, it told rightly whether a magnet has a net moment or is an antiferromagnet in 25 of 44, and gave moments to 32 of 38 that have no magnetic order."}, "notes": ["The moments are spins alone, and a site's is that within a sphere whose radius is about 0.4 of its atom's shortest bond.", "A label such as O1 counts that element's sites, in the structure's order.", "Without a U, r²SCAN can turn an insulating oxide or halide with moments into a metal.", "r²SCAN can give a metal moments that are too large, or that the real one lacks, and can choose the wrong order."], "caution": "Some of these results are doubtful; see the notes after them.", "values": {"magnetic_order": "ferromagnetic", "kind_of_order_is_decided_in_this_method": true, "net_moment_μB_per_formula_unit": 1.0, "magnetisation_T": 0.038, "site_moments_μB": {"O1": 0.15}, "spin_polarisation_at_fermi_level_percent": -100, "whole_band_gap_of_the_insulating_spin_eV": 4.22, "list_of_orders": [{"order": "parallel spins", "energy_meV_per_magnetic_atom": 0}, {"order": "no moments", "energy_meV_per_magnetic_atom": 11.4}]}, "structure": {"cell": {"a": 10.327, "c": 9.919}, "sites": [["La", "18f", 0.0528, 0.2604, 0.6536], ["Nb", "3a", 0, 0, 0], ["O", "18f", 0.0392, 0.2275, 0.404], ["O", "18f", 0.0408, 0.184, 0.8936]], "relaxed_in": "r²SCAN", "starting_structure": "a calculated one from the Alexandria database"}, "ground_state": {"method": "r²SCAN", "program": "dft", "energy_above_hull_meV_per_atom": 51}, "notes_on_the_results": {"notes": ["By their coarse meshes of k-points, the list's energies can be several meV off.", "The polarisation is averaged over about 0.1 eV, and is negative since it favours the minority spin.", "This is the lowest state found from seven collinear starts. The list's distances and energies, per magnetic atom, are from rougher runs with fewer k-points, on the structure relaxed from parallel spins. With the two compared states relaxed and with the full k-points, the best other state lies 10.9 meV per magnetic atom higher. The atoms that count as magnetic here are half of the O.", "The ground state's Fermi level lies less than 0.1 eV below a gap of about 3.9 eV, with 1 hole between them for every 19 atoms. It is a half-metal, with its gap in the majority spin."]}}